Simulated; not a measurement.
{"formula": "KSnAsS5", "space_group": "Pbam", "property": "phonon spectrum", "method": {"name": "harmonic phonons by finite displacements in r²SCAN+rVV10", "program": "The DFT code for the forces and phonopy 4.13 for the interpolation, with our own scripts for the force constants and sums", "known_error": "In our tests of r²SCAN on insulators without moments, the highest optical frequency at Γ, without any longitudinal shift, was typically 1.3% from the measured one (91 crystals) and the entropy at 298 K 1.2% (62), with nine in ten within about 6 and 4%, but one soft polar mode was 30% too low."}, "notes": ["The force constants are from frozen waves at 8 distinct wavevectors, on a superlattice that is at least 14 Å across.", "The LO–TO splitting is from Born charges and ε∞ found by perturbation theory with r²SCAN.", "The sums over the modes are given whether or not the crystal survives to each temperature, and leave out anharmonicity and thermal expansion.", "An instability between the calculated wavevectors could be missed, as could a weak one to a uniform strain.", "The Debye temperature is that of a Debye spectrum with the same mean frequency, and can lie far from the usual one, which rests on the sound waves.", "The dispersion's lines are in the reciprocal axes of the conventional cell, and run from Γ up to the wave that doubles the primitive cell. A point with * is interpolated, which is least sure for the lowest branches, and can make a real mode imaginary. At ζ = 0 the longitudinal modes have their shift for that direction. Only the lowest and the highest modes are listed, and … stands for the rest.", "Wavevectors q are in the reciprocal axes of the conventional cell.", "The values leave out spin–orbit coupling.", "The remaining notes are on the crystal's structure and ground state.", "The gap in r²SCAN+rVV10 is typically 20 to 30% too narrow, by our tests."], "structure": {"cell": {"a": 8.121, "b": 13.799, "c": 7.44}, "sites": [["K", "4g", 0.1079, 0.339, 0], ["Sn", "4e", 0, 0, 0.233], ["As", "4h", 0.2006, 0.7744, 0.5], ["S", "4g", 0.212, 0.0397, 0], ["S", "4h", 0.1288, 0.4083, 0.5], ["S", "4h", 0.2164, 0.0238, 0.5], ["S", "8i", 0.049, 0.816, 0.263]], "relaxed_in": "r²SCAN+rVV10", "starting_structure": "a measured one from the Crystallography Open Database"}, "values": {"has_imaginary_modes": false, "highest_frequency_cm-1": 515, "optical_frequencies_at_gamma_cm-1": [29, 35, 40, 45, 47, 50, 54, 54, 60, 60, 65, 65, 69, 73, 76, 77, 79, 80, 86, 87, 92, 92, 94, 100, 103, 107, 108, 111, 114, 115, 117, 120, 137, 150, 151, 154, 155, 157, 159, 167, 171, 171, 177, 177, 182, 182, 186, 186, 187, 191, 194, 197, 198, 207, 210, 234, 235, 240, 243, 250, 255, 258, 258, 258, 260, 272, 273, 276, 276, 285, 285, 292, 292, 309, 313, 313, 316, 317, 317, 322, 325, 354, 355, 360, 360, 375, 376, 379, 382, 512, 512, 513, 514], "frequencies_at_zone_boundary_cm-1": {"q = (0, 1/2, 0)": [17, 17, 26, 26, 34, 34, 43, 43, 52, 52, 56, 56, 65, 65, 70, 70, 72, 72, 79, 79, 82, 82, 87, 87, 95, 95, 101, 101, 108, 108, 112, 112, 116, 116, 130, 130, 152, 152, 152, 152, 156, 156, 174, 174, 176, 176, 179, 179, 185, 185, 189, 189, 191, 191, 196, 196, 208, 208, 235, 235, 241, 241, 254, 254, 257, 257, 258, 258, 273, 273, 276, 276, 288, 288, 297, 297, 314, 314, 314, 314, 317, 317, 324, 324, 354, 354, 360, 360, 376, 376, 381, 381, 512, 512, 514, 514], "q = (1/2, 1/2, 0)": [18, 18, 34, 34, 41, 41, 47, 47, 52, 52, 62, 62, 62, 62, 68, 68, 74, 74, 78, 78, 81, 81, 89, 89, 90, 90, 104, 104, 108, 108, 110, 110, 119, 119, 129, 129, 150, 150, 152, 152, 155, 155, 174, 174, 176, 176, 179, 179, 188, 188, 189, 189, 190, 190, 200, 200, 211, 211, 233, 233, 240, 240, 253, 253, 256, 256, 257, 257, 272, 272, 277, 277, 284, 284, 288, 288, 313, 313, 318, 318, 319, 319, 324, 324, 357, 357, 358, 358, 378, 378, 381, 381, 511, 511, 515, 515], "q = (1/2, 0, 0)": [19, 19, 36, 36, 40, 40, 47, 47, 49, 49, 62, 62, 63, 63, 66, 66, 70, 70, 79, 79, 82, 82, 85, 85, 95, 95, 103, 103, 107, 107, 110, 110, 121, 121, 129, 129, 150, 150, 152, 152, 156, 156, 172, 172, 174, 174, 180, 180, 187, 187, 190, 190, 193, 193, 199, 199, 211, 211, 234, 234, 239, 239, 252, 252, 257, 257, 258, 258, 272, 272, 277, 277, 284, 284, 289, 289, 313, 313, 317, 317, 319, 319, 324, 324, 357, 357, 358, 358, 378, 378, 380, 380, 511, 511, 515, 515], "q = (0, 0, 1/2)": [20, 26, 32, 37, 38, 39, 47, 51, 52, 52, 57, 58, 58, 66, 69, 70, 80, 81, 81, 85, 95, 96, 97, 97, 97, 99, 99, 101, 102, 105, 113, 114, 125, 126, 128, 140, 142, 144, 152, 154, 156, 161, 171, 173, 176, 177, 179, 179, 180, 180, 180, 184, 184, 184, 189, 192, 233, 238, 238, 243, 250, 251, 254, 257, 258, 259, 259, 261, 265, 265, 274, 283, 284, 292, 295, 297, 298, 304, 313, 316, 318, 319, 320, 324, 361, 364, 370, 372, 374, 375, 376, 377, 512, 512, 513, 514], "q = (0, 1/2, 1/2)": [28, 28, 30, 30, 42, 42, 50, 50, 52, 52, 57, 57, 66, 66, 67, 67, 77, 77, 84, 84, 93, 93, 95, 95, 98, 98, 101, 101, 104, 104, 119, 119, 122, 122, 133, 133, 143, 143, 154, 154, 158, 158, 170, 170, 176, 176, 179, 179, 181, 181, 184, 184, 187, 187, 187, 187, 234, 234, 241, 241, 251, 251, 255, 255, 258, 258, 260, 260, 265, 265, 277, 277, 288, 288, 298, 298, 300, 300, 314, 314, 319, 319, 322, 322, 362, 362, 373, 373, 374, 374, 376, 376, 512, 512, 514, 514], "q = (1/2, 0, 1/2)": [32, 32, 40, 40, 44, 44, 44, 44, 56, 56, 58, 58, 65, 65, 67, 67, 79, 79, 86, 86, 93, 93, 93, 93, 98, 98, 100, 100, 102, 102, 118, 118, 124, 124, 133, 133, 142, 142, 157, 157, 157, 157, 174, 174, 175, 175, 177, 177, 177, 177, 183, 183, 188, 188, 193, 193, 237, 237, 239, 239, 252, 252, 254, 254, 261, 261, 262, 262, 262, 262, 277, 277, 287, 287, 289, 289, 304, 304, 315, 315, 316, 316, 322, 322, 366, 366, 369, 369, 374, 374, 375, 375, 512, 512, 514, 514], "q = (1/2, 1/2, 1/2)": [33, 33, 40, 40, 44, 44, 51, 51, 56, 56, 56, 56, 62, 62, 63, 63, 81, 81, 86, 86, 93, 93, 98, 98, 98, 98, 99, 99, 101, 101, 111, 111, 128, 128, 133, 133, 141, 141, 157, 157, 157, 157, 175, 175, 175, 175, 178, 178, 178, 178, 182, 182, 186, 186, 193, 193, 238, 238, 238, 238, 252, 252, 254, 254, 261, 261, 262, 262, 262, 262, 277, 277, 288, 288, 288, 288, 304, 304, 315, 315, 316, 316, 322, 322, 366, 366, 369, 369, 374, 374, 375, 375, 512, 512, 514, 514]}, "dispersion_cm-1": {"(ζ, 0, 0)": {"ζ = 0": [0, 0, 0, 29, 35, 40, 47, 48, 50, 54, 59, 60, 60, 65, 65, 69, 73, 76, "…", 382, 512, 512, 513, 514], "ζ = 1/4*": [9, 24, 26, 29, 39, 40, 40, 50, 52, 53, 57, 61, 62, 64, 66, "…", 381, 512, 512, 514, 515], "ζ = 1/2": [19, 19, 36, 36, 40, 40, 47, 47, 49, 49, 62, 62, 63, 63, 66, 66, 70, 70, 79, 79, 82, 82, 85, 85, 95, 95, 103, 103, 107, 107, "…", 358, 358, 378, 378, 381, 381, 511, 511, 515, 515]}, "(0, ζ, 0)": {"ζ = 0": [0, 0, 0, 29, 35, 40, 45, 47, 50, 54, 54, 60, 61, 65, 65, 69, 73, "…", 380, 382, 512, 512, 513, 514], "ζ = 1/4*": [8, 14, 19, 26, 35, 38, 43, 48, 50, 51, 57, 58, 62, 65, 67, "…", 381, 382, 512, 512, 513, 514], "ζ = 1/2": [17, 17, 26, 26, 34, 34, 43, 43, 52, 52, 56, 56, 65, 65, 69, 69, 72, 72, 79, 79, 82, 82, 87, 87, 95, 95, 101, 101, 108, 108, "…", 360, 360, 376, 376, 381, 381, 512, 512, 514, 514]}, "(0, 0, ζ)": {"ζ = 0": [0, 0, 0, 29, 35, 40, 45, 47, 50, 54, 54, 60, 60, 65, 65, 69, 73, 76, "…", 382, 512, 512, 513, 514], "ζ = 1/4*": [9, 16, 29, 32, 43, 44, 48, 49, 51, 53, 55, 57, 59, 62, 63, "…", 377, 380, 512, 512, 513, 514], "ζ = 1/2": [20, 26, 32, 37, 38, 39, 47, 51, 52, 52, 57, 58, 58, 65, 69, "…", 376, 377, 512, 512, 513, 514]}}, "density_of_states": {"bin_width_cm-1": 40, "percent_of_modes": [5, 15, 15, 10, 15, 4, 13, 11, 4, 7, 0, 0, 4]}, "mean_frequency_cm-1": 198, "mean_frequency_by_element_cm-1": {"K": 95, "Sn": 133, "As": 175, "S": 236}, "debye_temperature_of_the_mean_frequency_K": 380, "widest_gap_cm-1": 129, "branch_groups": [{"branches": 84, "range_cm-1": [0, 325], "kinetic_energy_percent": {"S": 59, "K": 14, "Sn": 14, "As": 12}}, {"branches": 8, "range_cm-1": [354, 382], "kinetic_energy_percent": {"S": 78, "As": 22}}, {"branches": 4, "range_cm-1": [511, 515], "kinetic_energy_percent": {"S": 100}}], "zero_point_energy_meV_per_atom": 36.8, "vibrational_free_energy_meV_per_atom": {"50 K": 36, "100 K": 31, "200 K": 12, "298 K": -17, "600 K": -149, "1000 K": -383}, "vibrational_entropy_J_per_K_mol_atoms": {"50 K": 4.9, "100 K": 12.2, "200 K": 24.4, "298 K": 33.0, "600 K": 49.6, "1000 K": 62.1}, "isochoric_heat_capacity_J_per_K_mol_atoms": {"50 K": 7.4, "100 K": 14.1, "200 K": 20.5, "298 K": 22.7, "600 K": 24.3, "1000 K": 24.7}, "isochoric_specific_heat_at_298_K_J_per_g_K": 0.461, "mean_on_site_force_constant_N_per_m": {"K": 25, "Sn": 175, "As": 191, "S": 133}, "rms_displacement_along_one_axis_at_298_K_Å": {"K": 0.211, "Sn": 0.13, "As": 0.14, "S": 0.151}, "rms_displacement_along_one_axis_at_0_K_Å": {"K": 0.076, "Sn": 0.042, "As": 0.048, "S": 0.059}, "rms_displacement_by_axis_at_298_K_Å": {"K": {"a": 0.235, "b": 0.213, "c": 0.182}, "Sn": {"a": 0.145, "b": 0.133, "c": 0.11}, "As": {"a": 0.148, "b": 0.115, "c": 0.153}, "S": {"a": 0.157, "b": 0.136, "c": 0.158}}}, "ground_state": {"method": "r²SCAN+rVV10", "program": "dft", "energy_above_hull_meV_per_atom": 1, "magnetic_order": "none"}, "notes_on_the_results": {"notes": ["The optical frequencies at Γ are without the shift of the longitudinal modes, which takes none above the highest.", "The zone's boundary is listed only where a wave doubles the cell. The softest mode there has 43% of its kinetic energy on S, 32% on Sn and 17% on As, and moves the atoms mostly along c. S moves furthest."]}, "run_times": {"this_property": ["r²SCAN+rVV10 single point, 128 runs: from 17 s (32 atoms, 32 k-points) to 2.5 min (64 atoms, 16 k-points) on 16 vCPUs, summing to 89 min.", "r²SCAN DFPT permittivity and Born charges with their ground state (32 atoms, 18 k-points, further k-points of its own for the field's response): 97 s on 16 vCPUs (AMD EPYC).", "phonopy, phonon spectrum and thermal properties from given force constants (32 atoms): 5 s on 4 vCPUs (AMD EPYC).", "phonopy, phonon density of states from given force constants (32 atoms): 2 s on 4 vCPUs (AMD EPYC).", "phonopy, phonon dispersion from given force constants (32 atoms): 3 s on 4 vCPUs (AMD EPYC).", "Together these used 24 vCPU-hours."]}}